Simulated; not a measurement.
{"formula": "Sr3Zn2Al9", "space_group": "Immm", "property": "optical response and colour of a metal", "method": {"name": "r²SCAN", "program": "dft", "known_error": "In our tests on 21 metals, its reflectance near 633 nm missed the measured one by 4 percentage points in the median, but by 19 to 28 in copper, TiN and AuAl₂, and in an earlier test by 38 in VN."}, "notes": ["The spectrum is that of independent particles, without local fields or spin–orbit coupling. The free electrons' damping isn't calculated, but taken as 0.1 eV. The transitions between bands are smeared by 0.1 eV, and their lifetimes, which would smooth peaks and dips, are left out.", "A reflectance is a flat surface's at normal incidence, and the colour is that of its mirror reflection in daylight. They and ε are means over polarisations. The film is free-standing and has that mean ε, and the sunlight is AM1.5G. The sphere is far smaller than the wavelength, and a value for a range is a mean over photon energy.", "The lowest plasmon is taken as the first energy at which ε₁ rises through zero with an ε₂ under 2, or under 5 if that zero is sharp. The strongest peak of energy loss can lie far higher. Over 8 eV ε₁ often grazes zero, so the plasmon can be many eV wide, and another zero could have counted. Its energy hasn't been tested against measurement."], "values": {"unscreened_plasma_energy_of_free_electrons_eV": 4.11, "least_unscreened_plasma_energy_over_polarisations_eV": 3.93, "polarisation_of_plasmon_and_onset": "along a", "lowest_plasmon_eV": 12.81, "interband_onset_eV": null, "reflectance_percent": {"450 nm": 64, "550 nm": 63, "633 nm": 63, "650 nm": 62}, "permittivity_at_633_nm": {"ε1": -4.9, "ε2": 29}, "interband_ε2": {"0.5 eV": 95, "0.75 eV": 52, "1 eV": 36, "1.25 eV": 29, "1.5 eV": 26, "2 eV": 28, "3 eV": 17, "5 eV": 3.8}, "plasmonic_quality_−ε1/ε2_at_633_nm": 0.17, "colour_CIELAB": {"L*": 83, "a*": 1, "b*": -1, "C*": 1}, "sunlight_absorbed_by_an_opaque_piece_percent": 35, "daylight_through_a_10_nm_film_percent": 16, "width_of_hyperbolic_range_eV": 0.0, "absorption_of_a_small_sphere_in_water_um2_per_um3": {"400 to 700 nm": 11, "700 to 1350 nm": 4.7}, "mean_interband_ε2_from_800_to_2500_nm": 43}, "structure": {"cell": {"a": 4.503, "b": 10.248, "c": 12.981}, "sites": [["Sr", "2a", 0, 0, 0], ["Sr", "4i", 0, 0, 0.3097], ["Zn", "4h", 0, 0.2087, 0.5], ["Al", "2d", 0.5, 0, 0.5], ["Al", "8l", 0, 0.2782, 0.1363], ["Al", "8l", 0, 0.3647, 0.3402]], "relaxed_in": "r²SCAN", "starting_structure": "a calculated one from the Alexandria database"}, "ground_state": {"method": "r²SCAN", "program": "dft", "energy_above_hull_meV_per_atom": 101, "magnetic_order": "none"}, "notes_on_the_results": {"notes": ["The free electrons' plasma energy is 4.11 eV (4.4 along a, 3.9 along b and 4.0 along c). The plasmon is given for light polarised along a, where the crystal conducts best. That polarisation's ε₁ first rises through zero at 1.42 eV, but with an ε₂ of 23 that is too damped to count as a plasmon. The lowest zero that is sharp, or has little loss, is the plasmon at 12.81 eV.", "For light polarised along a, the ε₂ of the transitions between bands is already over 1 at 0.3 eV, the lowest energy that is looked at, so no onset is given. A clear window, in which it stays under 1 just above the plasmon, is looked for only where the plasmon lies under 5 eV.", "At 633 nm, depending on the polarisation, it reflects 62% along a, 60% along b and 66% along c, a contrast of 6 points.", "The absorption of a small sphere of it in water has no strong, clear peak between 0.5 and 5 eV, but rises to 106 μm² per μm³ by 5 eV. The sphere's plasmon needs ε₁ near −3.5 and a small ε₂.", "From 1.42 eV to 1.90 eV, ε₁ is negative for one polarisation and positive for another. But to count as hyperbolic it has to be larger in size than ε₂ in both, and no such range is 0.05 eV wide. Within that stretch it comes nearest at 1.59 eV, where ε is 4.9 + 24i along a, −4.5 + 23i along b and −0.73 + 33i along c."]}, "run_times": {"this_property": ["r²SCAN single point with independent-particle optics (14 atoms, 288 k-points, 144-point k-mesh for the optics, 143 bands, k·p interpolation between the k-points): 40 s on 16 vCPUs (AMD EPYC)."]}}